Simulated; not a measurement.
{"series": "On surfaces of AlF₃, a metal atom takes 2 C₂H₅ in exchange for the surface's halide", "what_changes": "the face or the site", "about": "These values are gathered from the members' own records, and the series may have further members that aren't given here. A pair of members is compared in the methods that have both. The methods disagree on it if two put it in opposite orders, each by more than any stated margin, and it's otherwise too close to tell if one is within that margin. Signs are counted likewise. A percentage is null where the mean size is within the margin. Agreement between methods doesn't show that they're right.", "quantities": [{"quantity": "the energy to take up the last ligand from its acid, in eV", "methods_and_checks": ["A model of a step in thermal atomic layer etching. Materials and reagents are varied systematically, so this pair needn't be a known or workable etch. Each value is the energy of its equation's right side less the left, so a large positive one is a very unfavourable step. What isn't in square brackets is a gas. Each gas is the one written molecule, though some would condense or form dimers, as those of Al and Ga do strongly. Plane-wave PAW DFT, with no zero-point terms. Learned potentials proposed the structures, r²SCAN+rVV10 converged them, and any other method is a single point on those. RPBE has no dispersion term, so can put a state that dispersion binds, as it does a large adsorbed molecule, far too high. This sort missed our check against the temperatures at which chlorosilanes and TiCl₄ begin to etch fluoride powders, which tests only an order. Over 17 cases, the energy of an atom's whole removal from one flat face in r²SCAN+rVV10 put 28 of 38 like pairs (74%) in the measured order, where the mark was 75% and chance gives 50%. Those cases rest on seven slabs, and no other ligand or sort of surface was tested. With two or more ligands on the atom, one search alone can miss a far lower form. "], "members": [{"member": "amorphous AlF₃", "note": "No reliable value was found."}, {"member": "α-AlF₃(01-12) at its fivefold site", "note": "No reliable value was found."}, {"member": "α-AlF₃(01-12) at its sixfold site", "note": "[Al with 1 C₂H₅] + C₂H₆ → [Al with 2 C₂H₅] + HF. By a learned potential, the surface with 2 C₂H₅ on its Al atom and 2 F fewer is metastable by about 1.7 eV.", "r²SCAN+rVV10": 3.62, "HSE06-D3(BJ)": 3.34, "rev-vdW-DF2": 3.37, "RPBE": 3.46, "ωB97M-V": 3.5}, {"member": "α-AlF₃(01-12) with one added AlF₃ unit", "note": "[Al with 1 C₂H₅] + C₂H₆ → [Al with 2 C₂H₅] + HF. With 2 C₂H₅, the Al atom has moved 2.3 Å from its site.", "r²SCAN+rVV10": 2.46, "HSE06-D3(BJ)": 2.29, "rev-vdW-DF2": 2.27, "RPBE": 2.52, "ωB97M-V": 2.36}, {"member": "α-AlF₃(11-20)", "note": "[Al with 1 C₂H₅] + C₂H₆ → [Al with 2 C₂H₅] + HF. By a learned potential, the surface with 2 C₂H₅ on its Al atom and 2 F fewer is metastable by about 1.1 eV.", "r²SCAN+rVV10": 3.47, "HSE06-D3(BJ)": 3.31, "rev-vdW-DF2": 3.28, "RPBE": 3.49, "ωB97M-V": 3.35}], "agreement": {"margin": 0.03, "all methods but RPBE": {"on_each_member's_sign": {"agree": 3, "disagree": 0}, "on_each_pair's_order": {"agree": 2, "disagree": 0, "too_close_to_tell": 1}}, "all methods": {"on_each_member's_sign": {"agree": 3, "disagree": 0}, "on_each_pair's_order": {"agree": 2, "disagree": 0, "too_close_to_tell": 1}}, "HSE06-D3(BJ) against r²SCAN+rVV10": {"on_each_member's_sign": {"agree": 3, "disagree": 0}, "on_each_pair's_order": {"agree": 2, "disagree": 0, "too_close_to_tell": 1}, "mean_difference": -0.203, "mean_absolute_difference_as_percent_of_the_mean_size": 6.4, "mean_absolute_difference_in_changes_between_members_as_percent_of_their_mean_size": 10.3}, "rev-vdW-DF2 against r²SCAN+rVV10": {"on_each_member's_sign": {"agree": 3, "disagree": 0}, "on_each_pair's_order": {"agree": 3, "disagree": 0}, "mean_difference": -0.21, "mean_absolute_difference_as_percent_of_the_mean_size": 6.6, "mean_absolute_difference_in_changes_between_members_as_percent_of_their_mean_size": 5.2}, "ωB97M-V against r²SCAN+rVV10": {"on_each_member's_sign": {"agree": 3, "disagree": 0}, "on_each_pair's_order": {"agree": 3, "disagree": 0}, "mean_difference": -0.113, "mean_absolute_difference_as_percent_of_the_mean_size": 3.6, "mean_absolute_difference_in_changes_between_members_as_percent_of_their_mean_size": 1.7}, "RPBE against r²SCAN+rVV10": {"on_each_member's_sign": {"agree": 3, "disagree": 0}, "on_each_pair's_order": {"agree": 2, "disagree": 0, "too_close_to_tell": 1}, "mean_difference": -0.0267, "mean_absolute_difference_as_percent_of_the_mean_size": 2.5, "mean_absolute_difference_in_changes_between_members_as_percent_of_their_mean_size": 19.0}}}, {"quantity": "the energy for the atom to leave with its ligands, in eV", "methods_and_checks": ["A model of a step in thermal atomic layer etching. Materials and reagents are varied systematically, so this pair needn't be a known or workable etch. Each value is the energy of its equation's right side less the left, so a large positive one is a very unfavourable step. What isn't in square brackets is a gas. Each gas is the one written molecule, though some would condense or form dimers, as those of Al and Ga do strongly. Plane-wave PAW DFT, with no zero-point terms. Learned potentials proposed the structures, r²SCAN+rVV10 converged them, and any other method is a single point on those. RPBE has no dispersion term, so can put a state that dispersion binds, as it does a large adsorbed molecule, far too high. This sort missed our check against the temperatures at which chlorosilanes and TiCl₄ begin to etch fluoride powders, which tests only an order. Over 17 cases, the energy of an atom's whole removal from one flat face in r²SCAN+rVV10 put 28 of 38 like pairs (74%) in the measured order, where the mark was 75% and chance gives 50%. Those cases rest on seven slabs, and no other ligand or sort of surface was tested. With two or more ligands on the atom, one search alone can miss a far lower form. "], "members": [{"member": "amorphous AlF₃", "note": "No reliable value was found."}, {"member": "α-AlF₃(01-12) at its fivefold site", "note": "No reliable value was found."}, {"member": "α-AlF₃(01-12) at its sixfold site", "note": "[Al with 2 C₂H₅] → [vacancy] + AlF(C₂H₅)₂. By a learned potential, the surface with 2 C₂H₅ on its Al atom and 2 F fewer is metastable by about 1.7 eV. In r²SCAN+rVV10 the vacancy can heal by 0.8 eV.", "r²SCAN+rVV10": 4.08, "HSE06-D3(BJ)": 3.74, "rev-vdW-DF2": 3.28, "RPBE": 1.32, "ωB97M-V": 3.92}, {"member": "α-AlF₃(01-12) with one added AlF₃ unit", "note": "[Al with 2 C₂H₅] → [vacancy] + AlF(C₂H₅)₂. With 2 C₂H₅, the Al atom has moved 2.3 Å from its site.", "r²SCAN+rVV10": 3.11, "HSE06-D3(BJ)": 2.85, "rev-vdW-DF2": 2.59, "RPBE": 1.24, "ωB97M-V": 2.99}, {"member": "α-AlF₃(11-20)", "note": "[Al with 2 C₂H₅] → [vacancy] + AlF(C₂H₅)₂. By a learned potential, the surface with 2 C₂H₅ on its Al atom and 2 F fewer is metastable by about 1.1 eV. In r²SCAN+rVV10 the vacancy can heal by 0.9 eV.", "r²SCAN+rVV10": 2.93, "HSE06-D3(BJ)": 2.61, "rev-vdW-DF2": 2.29, "RPBE": 0.49, "ωB97M-V": 2.8}], "agreement": {"margin": 0.03, "all methods but RPBE": {"on_each_member's_sign": {"agree": 3, "disagree": 0}, "on_each_pair's_order": {"agree": 3, "disagree": 0}}, "all methods": {"on_each_member's_sign": {"agree": 3, "disagree": 0}, "on_each_pair's_order": {"agree": 3, "disagree": 0}}, "HSE06-D3(BJ) against r²SCAN+rVV10": {"on_each_member's_sign": {"agree": 3, "disagree": 0}, "on_each_pair's_order": {"agree": 3, "disagree": 0}, "mean_difference": -0.307, "mean_absolute_difference_as_percent_of_the_mean_size": 9.1, "mean_absolute_difference_in_changes_between_members_as_percent_of_their_mean_size": 7.0}, "rev-vdW-DF2 against r²SCAN+rVV10": {"on_each_member's_sign": {"agree": 3, "disagree": 0}, "on_each_pair's_order": {"agree": 3, "disagree": 0}, "mean_difference": -0.653, "mean_absolute_difference_as_percent_of_the_mean_size": 19.4, "mean_absolute_difference_in_changes_between_members_as_percent_of_their_mean_size": 24.3}, "ωB97M-V against r²SCAN+rVV10": {"on_each_member's_sign": {"agree": 3, "disagree": 0}, "on_each_pair's_order": {"agree": 3, "disagree": 0}, "mean_difference": -0.137, "mean_absolute_difference_as_percent_of_the_mean_size": 4.1, "mean_absolute_difference_in_changes_between_members_as_percent_of_their_mean_size": 3.5}, "RPBE against r²SCAN+rVV10": {"on_each_member's_sign": {"agree": 3, "disagree": 0}, "on_each_pair's_order": {"agree": 3, "disagree": 0}, "mean_difference": -2.36, "mean_absolute_difference_as_percent_of_the_mean_size": 69.9, "mean_absolute_difference_in_changes_between_members_as_percent_of_their_mean_size": 77.4}}}, {"quantity": "the energy of the whole removal from this site, in eV", "methods_and_checks": ["A model of a step in thermal atomic layer etching. Materials and reagents are varied systematically, so this pair needn't be a known or workable etch. Each value is the energy of its equation's right side less the left, so a large positive one is a very unfavourable step. What isn't in square brackets is a gas. Each gas is the one written molecule, though some would condense or form dimers, as those of Al and Ga do strongly. Plane-wave PAW DFT, with no zero-point terms. Learned potentials proposed the structures, r²SCAN+rVV10 converged them, and any other method is a single point on those. RPBE has no dispersion term, so can put a state that dispersion binds, as it does a large adsorbed molecule, far too high. This sort missed our check against the temperatures at which chlorosilanes and TiCl₄ begin to etch fluoride powders, which tests only an order. Over 17 cases, the energy of an atom's whole removal from one flat face in r²SCAN+rVV10 put 28 of 38 like pairs (74%) in the measured order, where the mark was 75% and chance gives 50%. Those cases rest on seven slabs, and no other ligand or sort of surface was tested. With two or more ligands on the atom, one search alone can miss a far lower form. "], "members": [{"member": "amorphous AlF₃", "note": "[surface] + 2 C₂H₆ → [vacancy] + AlF(C₂H₅)₂ + 2 HF. Its own record lists a doubt.", "r²SCAN+rVV10": 8.4, "HSE06-D3(BJ)": 7.67, "rev-vdW-DF2": 7.5, "RPBE": 6.22, "ωB97M-V": 8.08}, {"member": "α-AlF₃(01-12) at its fivefold site", "note": "[surface] + 2 C₂H₆ → [vacancy] + AlF(C₂H₅)₂ + 2 HF. In r²SCAN+rVV10 the vacancy can heal by 0.7 eV.", "r²SCAN+rVV10": 9.7, "HSE06-D3(BJ)": 8.98, "rev-vdW-DF2": 8.57, "RPBE": 7.03, "ωB97M-V": 9.34}, {"member": "α-AlF₃(01-12) at its sixfold site", "note": "[surface] + 2 C₂H₆ → [vacancy] + AlF(C₂H₅)₂ + 2 HF. In r²SCAN+rVV10 the vacancy can heal by 0.8 eV.", "r²SCAN+rVV10": 9.77, "HSE06-D3(BJ)": 9.05, "rev-vdW-DF2": 8.63, "RPBE": 7.11, "ωB97M-V": 9.4}, {"member": "α-AlF₃(01-12) with one added AlF₃ unit", "note": "[surface] + 2 C₂H₆ → [vacancy] + AlF(C₂H₅)₂ + 2 HF.", "r²SCAN+rVV10": 7.52, "HSE06-D3(BJ)": 6.94, "rev-vdW-DF2": 6.66, "RPBE": 5.61, "ωB97M-V": 7.2}, {"member": "α-AlF₃(11-20)", "note": "[surface] + 2 C₂H₆ → [vacancy] + AlF(C₂H₅)₂ + 2 HF. In r²SCAN+rVV10 the vacancy can heal by 0.9 eV.", "r²SCAN+rVV10": 8.29, "HSE06-D3(BJ)": 7.65, "rev-vdW-DF2": 7.33, "RPBE": 6.03, "ωB97M-V": 7.93}], "agreement": {"margin": 0.03, "all methods but RPBE": {"on_each_member's_sign": {"agree": 5, "disagree": 0}, "on_each_pair's_order": {"agree": 9, "disagree": 0, "too_close_to_tell": 1}}, "all methods": {"on_each_member's_sign": {"agree": 5, "disagree": 0}, "on_each_pair's_order": {"agree": 9, "disagree": 0, "too_close_to_tell": 1}}, "HSE06-D3(BJ) against r²SCAN+rVV10": {"on_each_member's_sign": {"agree": 5, "disagree": 0}, "on_each_pair's_order": {"agree": 9, "disagree": 0, "too_close_to_tell": 1}, "mean_difference": -0.678, "mean_absolute_difference_as_percent_of_the_mean_size": 7.8, "mean_absolute_difference_in_changes_between_members_as_percent_of_their_mean_size": 6.4}, "rev-vdW-DF2 against r²SCAN+rVV10": {"on_each_member's_sign": {"agree": 5, "disagree": 0}, "on_each_pair's_order": {"agree": 10, "disagree": 0}, "mean_difference": -0.998, "mean_absolute_difference_as_percent_of_the_mean_size": 11.4, "mean_absolute_difference_in_changes_between_members_as_percent_of_their_mean_size": 13.4}, "ωB97M-V against r²SCAN+rVV10": {"on_each_member's_sign": {"agree": 5, "disagree": 0}, "on_each_pair's_order": {"agree": 10, "disagree": 0}, "mean_difference": -0.346, "mean_absolute_difference_as_percent_of_the_mean_size": 4.0, "mean_absolute_difference_in_changes_between_members_as_percent_of_their_mean_size": 2.4}, "RPBE against r²SCAN+rVV10": {"on_each_member's_sign": {"agree": 5, "disagree": 0}, "on_each_pair's_order": {"agree": 10, "disagree": 0}, "mean_difference": -2.34, "mean_absolute_difference_as_percent_of_the_mean_size": 26.7, "mean_absolute_difference_in_changes_between_members_as_percent_of_their_mean_size": 33.8}}}, {"quantity": "the energy to take up the last ligand from another reagent, in eV", "methods_and_checks": ["A model of a step in thermal atomic layer etching. Materials and reagents are varied systematically, so this pair needn't be a known or workable etch. Each value is the energy of its equation's right side less the left, so a large positive one is a very unfavourable step. What isn't in square brackets is a gas. Each gas is the one written molecule, though some would condense or form dimers, as those of Al and Ga do strongly. Plane-wave PAW DFT, with no zero-point terms. Learned potentials proposed the structures, r²SCAN+rVV10 converged them, and any other method is a single point on those. RPBE has no dispersion term, so can put a state that dispersion binds, as it does a large adsorbed molecule, far too high. This sort missed our check against the temperatures at which chlorosilanes and TiCl₄ begin to etch fluoride powders, which tests only an order. Over 17 cases, the energy of an atom's whole removal from one flat face in r²SCAN+rVV10 put 28 of 38 like pairs (74%) in the measured order, where the mark was 75% and chance gives 50%. Those cases rest on seven slabs, and no other ligand or sort of surface was tested. With two or more ligands on the atom, one search alone can miss a far lower form. "], "members": [{"member": "amorphous AlF₃", "note": "No reliable value was found."}, {"member": "α-AlF₃(01-12) at its fivefold site", "note": "No reliable value was found."}, {"member": "α-AlF₃(01-12) at its sixfold site", "note": "[Al with 1 C₂H₅] + Zn(C₂H₅)₂ → [Al with 2 C₂H₅] + ZnF(C₂H₅). By a learned potential, the surface with 2 C₂H₅ on its Al atom and 2 F fewer is metastable by about 1.7 eV.", "r²SCAN+rVV10": 2.3, "HSE06-D3(BJ)": 2.13, "rev-vdW-DF2": 2.1, "RPBE": 2.18, "ωB97M-V": 2.24}, {"member": "α-AlF₃(01-12) with one added AlF₃ unit", "note": "[Al with 1 C₂H₅] + Zn(C₂H₅)₂ → [Al with 2 C₂H₅] + ZnF(C₂H₅). With 2 C₂H₅, the Al atom has moved 2.3 Å from its site.", "r²SCAN+rVV10": 1.14, "HSE06-D3(BJ)": 1.07, "rev-vdW-DF2": 1.0, "RPBE": 1.24, "ωB97M-V": 1.09}, {"member": "α-AlF₃(11-20)", "note": "[Al with 1 C₂H₅] + Zn(C₂H₅)₂ → [Al with 2 C₂H₅] + ZnF(C₂H₅). By a learned potential, the surface with 2 C₂H₅ on its Al atom and 2 F fewer is metastable by about 1.1 eV.", "r²SCAN+rVV10": 2.15, "HSE06-D3(BJ)": 2.09, "rev-vdW-DF2": 2.01, "RPBE": 2.21, "ωB97M-V": 2.08}], "agreement": {"margin": 0.03, "all methods but RPBE": {"on_each_member's_sign": {"agree": 3, "disagree": 0}, "on_each_pair's_order": {"agree": 3, "disagree": 0}}, "all methods": {"on_each_member's_sign": {"agree": 3, "disagree": 0}, "on_each_pair's_order": {"agree": 2, "disagree": 0, "too_close_to_tell": 1}}, "HSE06-D3(BJ) against r²SCAN+rVV10": {"on_each_member's_sign": {"agree": 3, "disagree": 0}, "on_each_pair's_order": {"agree": 3, "disagree": 0}, "mean_difference": -0.1, "mean_absolute_difference_as_percent_of_the_mean_size": 5.4, "mean_absolute_difference_in_changes_between_members_as_percent_of_their_mean_size": 9.5}, "rev-vdW-DF2 against r²SCAN+rVV10": {"on_each_member's_sign": {"agree": 3, "disagree": 0}, "on_each_pair's_order": {"agree": 3, "disagree": 0}, "mean_difference": -0.16, "mean_absolute_difference_as_percent_of_the_mean_size": 8.6, "mean_absolute_difference_in_changes_between_members_as_percent_of_their_mean_size": 5.2}, "ωB97M-V against r²SCAN+rVV10": {"on_each_member's_sign": {"agree": 3, "disagree": 0}, "on_each_pair's_order": {"agree": 3, "disagree": 0}, "mean_difference": -0.06, "mean_absolute_difference_as_percent_of_the_mean_size": 3.2, "mean_absolute_difference_in_changes_between_members_as_percent_of_their_mean_size": 1.7}, "RPBE against r²SCAN+rVV10": {"on_each_member's_sign": {"agree": 3, "disagree": 0}, "on_each_pair's_order": {"agree": 2, "disagree": 0, "too_close_to_tell": 1}, "mean_difference": 0.0133, "mean_absolute_difference_as_percent_of_the_mean_size": 5.0, "mean_absolute_difference_in_changes_between_members_as_percent_of_their_mean_size": 19.0}}}, {"quantity": "the energy of the whole removal from this site by that reagent, in eV", "methods_and_checks": ["A model of a step in thermal atomic layer etching. Materials and reagents are varied systematically, so this pair needn't be a known or workable etch. Each value is the energy of its equation's right side less the left, so a large positive one is a very unfavourable step. What isn't in square brackets is a gas. Each gas is the one written molecule, though some would condense or form dimers, as those of Al and Ga do strongly. Plane-wave PAW DFT, with no zero-point terms. Learned potentials proposed the structures, r²SCAN+rVV10 converged them, and any other method is a single point on those. RPBE has no dispersion term, so can put a state that dispersion binds, as it does a large adsorbed molecule, far too high. This sort missed our check against the temperatures at which chlorosilanes and TiCl₄ begin to etch fluoride powders, which tests only an order. Over 17 cases, the energy of an atom's whole removal from one flat face in r²SCAN+rVV10 put 28 of 38 like pairs (74%) in the measured order, where the mark was 75% and chance gives 50%. Those cases rest on seven slabs, and no other ligand or sort of surface was tested. With two or more ligands on the atom, one search alone can miss a far lower form. "], "members": [{"member": "amorphous AlF₃", "note": "[surface] + 2 Zn(C₂H₅)₂ → [vacancy] + AlF(C₂H₅)₂ + 2 ZnF(C₂H₅). Its own record lists a doubt.", "r²SCAN+rVV10": 5.76, "HSE06-D3(BJ)": 5.24, "rev-vdW-DF2": 4.96, "RPBE": 3.66, "ωB97M-V": 5.55}, {"member": "α-AlF₃(01-12) at its fivefold site", "note": "[surface] + 2 Zn(C₂H₅)₂ → [vacancy] + AlF(C₂H₅)₂ + 2 ZnF(C₂H₅). In r²SCAN+rVV10 the vacancy can heal by 0.7 eV.", "r²SCAN+rVV10": 7.07, "HSE06-D3(BJ)": 6.54, "rev-vdW-DF2": 6.04, "RPBE": 4.47, "ωB97M-V": 6.82}, {"member": "α-AlF₃(01-12) at its sixfold site", "note": "[surface] + 2 Zn(C₂H₅)₂ → [vacancy] + AlF(C₂H₅)₂ + 2 ZnF(C₂H₅). In r²SCAN+rVV10 the vacancy can heal by 0.8 eV.", "r²SCAN+rVV10": 7.13, "HSE06-D3(BJ)": 6.61, "rev-vdW-DF2": 6.09, "RPBE": 4.55, "ωB97M-V": 6.88}, {"member": "α-AlF₃(01-12) with one added AlF₃ unit", "note": "[surface] + 2 Zn(C₂H₅)₂ → [vacancy] + AlF(C₂H₅)₂ + 2 ZnF(C₂H₅).", "r²SCAN+rVV10": 4.88, "HSE06-D3(BJ)": 4.5, "rev-vdW-DF2": 4.13, "RPBE": 3.05, "ωB97M-V": 4.67}, {"member": "α-AlF₃(11-20)", "note": "[surface] + 2 Zn(C₂H₅)₂ → [vacancy] + AlF(C₂H₅)₂ + 2 ZnF(C₂H₅). In r²SCAN+rVV10 the vacancy can heal by 0.9 eV.", "r²SCAN+rVV10": 5.65, "HSE06-D3(BJ)": 5.22, "rev-vdW-DF2": 4.8, "RPBE": 3.47, "ωB97M-V": 5.41}], "agreement": {"margin": 0.03, "all methods but RPBE": {"on_each_member's_sign": {"agree": 5, "disagree": 0}, "on_each_pair's_order": {"agree": 9, "disagree": 0, "too_close_to_tell": 1}}, "all methods": {"on_each_member's_sign": {"agree": 5, "disagree": 0}, "on_each_pair's_order": {"agree": 9, "disagree": 0, "too_close_to_tell": 1}}, "HSE06-D3(BJ) against r²SCAN+rVV10": {"on_each_member's_sign": {"agree": 5, "disagree": 0}, "on_each_pair's_order": {"agree": 9, "disagree": 0, "too_close_to_tell": 1}, "mean_difference": -0.476, "mean_absolute_difference_as_percent_of_the_mean_size": 7.8, "mean_absolute_difference_in_changes_between_members_as_percent_of_their_mean_size": 6.6}, "rev-vdW-DF2 against r²SCAN+rVV10": {"on_each_member's_sign": {"agree": 5, "disagree": 0}, "on_each_pair's_order": {"agree": 10, "disagree": 0}, "mean_difference": -0.894, "mean_absolute_difference_as_percent_of_the_mean_size": 14.7, "mean_absolute_difference_in_changes_between_members_as_percent_of_their_mean_size": 13.7}, "ωB97M-V against r²SCAN+rVV10": {"on_each_member's_sign": {"agree": 5, "disagree": 0}, "on_each_pair's_order": {"agree": 10, "disagree": 0}, "mean_difference": -0.232, "mean_absolute_difference_as_percent_of_the_mean_size": 3.8, "mean_absolute_difference_in_changes_between_members_as_percent_of_their_mean_size": 2.0}, "RPBE against r²SCAN+rVV10": {"on_each_member's_sign": {"agree": 5, "disagree": 0}, "on_each_pair's_order": {"agree": 10, "disagree": 0}, "mean_difference": -2.26, "mean_absolute_difference_as_percent_of_the_mean_size": 37.0, "mean_absolute_difference_in_changes_between_members_as_percent_of_their_mean_size": 34.1}}}]}